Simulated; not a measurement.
{"formula": "La4Pd12Cu", "space_group": "Im-3m", "property": "phonon-limited electrical resistivity", "method": {"name": "Harmonic phonons and their coupling to the electrons by linear response in r²SCAN, without spin–orbit coupling, and then the Boltzmann equation, whose result our own script scales to the converged plasma energy", "program": "dft", "known_error": "In our tests it gave 0.35 to 1.6 times the measured resistivities of 37 compounds, and typically 0.85 times."}, "notes": ["The mesh of phonons stands for a supercell 15 Å wide. The electrons' smearing of 0.4 eV, with which the phonons were calculated, can hide a weak charge-density wave. For the sums over the Fermi surface, the phonons and their coupling were interpolated onto a much denser mesh.", "The wire is a square one along an edge of the cubic cell, whose walls scatter every electron diffusely. Wires in other directions may differ: in our two tests on cubic metals, they gave up to 7% more in NiAl, and about twice as much in ReO₃.", "In our tests on 20 superconductors, λ in r²SCAN was typically 1.5 times the value inferred from experiment."], "values": {"resistivity_300K_microohm_cm": 10, "resistivity_rise_300K_percent_per_K": 0.34, "resistivity_77K_microohm_cm": 2.2, "resistivity_of_8nm_wire_along_best_of_three_axes_300K_microohm_cm": 33, "current_weighted_mean_free_path_300K_nm": 27, "drude_lifetime_300K_fs": 34, "electronic_thermal_conductivity_by_wiedemann_franz_300K_W_per_m_K": 70, "plasma_energy_eV": 3.7, "root_mean_square_fermi_speed_1e6_m_per_s": 0.71, "states_of_both_spins_at_fermi_level_per_eV_per_atom": 0.19, "electron_phonon_coupling_lambda": 0.12, "transport_electron_phonon_coupling": 0.13, "phonon_energy_below_which_half_of_the_transport_coupling_lies_meV": 9.5, "phonon_energy_below_which_half_of_the_resistivity_at_77K_lies_meV": 7.9}, "structure": {"cell": {"a": 8.569}, "sites": [["La", "8c", 0.25, 0.25, 0.25], ["Pd", "12d", 0.25, 0, 0.5], ["Pd", "12e", 0.2887, 0, 0], ["Cu", "2a", 0, 0, 0]], "relaxed_in": "r²SCAN", "starting_structure": "a guess, made by putting other elements into another crystal's structure, and relaxing or resizing it with learned potentials"}, "ground_state": {"method": "r²SCAN", "program": "dft", "energy_above_hull_meV_per_atom": 0, "magnetic_order": "none"}, "notes_on_the_results": {"notes": ["In μΩ cm, the resistivity is 1207 times the transport coupling, λ_tr, over the square of the plasma energy in eV, times 0.98 for how fully 300 K excites the phonons, and times 0.95 for the rest: the current favours the states that scatter least, and the bands change within kT of the Fermi level. The rise with temperature and the value at 77 K are by Ziman's formula, which at 77 K lay 10 to 80% above the full Boltzmann equation in our tests.", "The mean free path isn't scaled to the converged plasma energy, and its convergence with the mesh for the Fermi surface wasn't checked. With an eighth of the points on the mesh for the Fermi surface, the resistivity comes out 2% higher, and the wire's differs by under 1%. The full mesh's density of states is within 3% of the converged one. The phonons' own mesh wasn't refined."]}, "run_times": {"this_property": ["r²SCAN single point, 2 runs (17 atoms): 11 s (3×3×3 k-mesh) and 36 s (7×7×7 k-mesh) on 4 vCPUs (Intel Xeon).", "r²SCAN relaxation (17 atoms, 5×5×5 k-mesh, 2 steps): 15 s on 16 vCPUs (Intel Xeon).", "r²SCAN DFPT electron–phonon coupling with its ground state, Boltzmann resistivity and Eliashberg equations (17 atoms, 4×4×4 k-mesh, 2×2×2 q-mesh, 12×12×12 fine k- and q-mesh): 22 min on 60 vCPUs (Intel Xeon).", "Together these used 22 vCPU-hours."]}}